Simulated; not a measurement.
{"formula": "TlCu2PdCl8", "space_group": "P-1", "property": "band gap", "method": {"name": "HSE06, without phonons or spin–orbit coupling, but for the values that name the coupling", "program": "dft", "known_error": "We have no test on such magnets, and in our tests on 44 magnetic insulators of 3d metals HSE06 missed the measured gap by 0.7 eV on average."}, "notes": ["Whether the gap is direct is judged in the zone of the magnetic cell, which is twice as large as the crystal's primitive cell and folds its bands.", "That is with the moments along c, and is only an estimate, since a magnet's band edges may be other states in the two methods.", "The remaining notes are on the crystal's structure and ground state.", "r²SCAN binds monovalent Cu in halides too weakly against divalent Cu and the metal, by 0.3 to 0.5 eV for each Cu atom in our tests against measurement. So it makes the real CuCl, CuBr and CuI unstable, and halides with less Cu too stable.", "r²SCAN+rVV10 can choose the wrong magnetic order, or give one to a crystal that really has none."], "values": {"band_gap_eV": 0.88, "gap_type": "indirect, but nearly direct", "least_direct_gap_eV": 0.9, "band_gap_with_spin_orbit_eV": 0.88, "sizes_of_the_largest_moments_within_atomic_spheres_μB": {"Cu": 0.33, "Cl": 0.1}}, "structure": {"cell": {"a": 5.883, "b": 6.668, "c": 7.374, "alpha": 94.93, "beta": 97.44, "gamma": 91.11}, "sites": [["Tl", "1a", 0, 0, 0], ["Cu", "2i", 0.4704, 0.4187, 0.3016], ["Pd", "1b", 0, 0, 0.5], ["Cl", "2i", 0.2279, 0.8623, 0.2892], ["Cl", "2i", 0.2379, 0.8628, 0.7337], ["Cl", "2i", 0.2711, 0.3719, 0.5387], ["Cl", "2i", 0.2662, 0.3309, 0.0332]], "relaxed_in": "r²SCAN+rVV10", "starting_structure": "a calculated one from the Alexandria database"}, "ground_state": {"method": "r²SCAN+rVV10", "program": "dft", "energy_above_hull_meV_per_atom": 96, "band_gap_eV": 0.33, "band_gap_with_spin_orbit_eV": 0.33, "magnetic_order": "antiferromagnetic"}, "notes_on_the_results": {"notes": ["Spin–orbit coupling doesn't change the gap in r²SCAN+rVV10 on this structure, and so is taken not to change HSE06's.", "The coupling changes the ground state's gap by at most a third, and on average narrows its direct gaps by under a third of the least one, so the bands are taken not to be inverted by it."]}, "run_times": {"this_property": ["HSE06 single point with band energies (24 atoms, 18 k-points, bands at 7 k-points, spin-polarised): 3.1 min on 32 vCPUs (Intel Xeon).", "PBEsol+U single point (24 atoms, 6 k-points, spin-polarised): 19 s on 4 vCPUs (Intel Xeon).", "HSE06 single point (24 atoms, 18 k-points, spin-polarised): 2.5 min on 32 vCPUs (Intel Xeon).", "Together these used 3.0 vCPU-hours."]}}